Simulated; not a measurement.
{"formula": "AgScS2", "space_group": "P-3m1", "property": "point defect", "of": {"defect": "Sc vacancy"}, "method": {"name": "r²SCAN supercell at one k-point, searched from several starting structures in PBEsol, corrected for its size, and set against HSE06's band edges", "program": "VASP 6.6.1, with our DFT code for the band edges and the permittivity, and pydefect 0.10.1 for the correction"}, "notes": ["Charges from +3 to −3 were calculated, in a supercell of 48 atoms whose images lie 9.8 Å apart. There, at one mean-value k-point, away from Γ, VASP relaxed 40 defect structures with PBEsol, and then, with r²SCAN, the best at each charge that the defect held. A relaxation stops, often at its first step in the second functional, once it is predicted to gain under 4 meV more in the first or 8 meV in the second, and that gain is counted. One that runs out of steps may have up to 50 meV left. The size correction (after Kumagai and Oba) uses a static permittivity of 15 to 30 by axis.", "At a charge of −1 or above, the vacancy's holes can bond the anions around it in many ways. So further starting structures brought those anions together, or moved one towards the empty site. The most promising new structures, if any, were also relaxed in r²SCAN, and count where it finds them clearly lower. A still lower one isn't ruled out.", "Only the nearest neighbours are listed, so longer bonds may be left out.", "The remaining notes are on the crystal's structure and ground state.", "r²SCAN puts Cu's and Ag's filled d levels too high, so such a compound's gap is typically 0.6 to 1.1 eV too narrow, and can close."], "caution": "Some of these results are doubtful; see the notes after them.", "structure": {"cell": {"a": 3.718, "c": 6.434}, "sites": [["Ag", "1a", 0, 0, 0], ["Sc", "1b", 0, 0, 0.5], ["S", "2d", "1/3", "2/3", 0.2739]], "relaxed_in": "r²SCAN", "starting_structure": "a calculated one from the Open Quantum Materials Database"}, "values": {"host_band_gap_eV": 1.94, "stable_charges": [1, -3], "transition_levels": [{"charges": "+1/-3", "above_valence_band_eV": 0.27, "below_conduction_band_eV": 1.67}], "formation_energy_with_fermi_level_at_valence_band_top_eV": {"+3": 2.33, "+1": 2.19, "0": 2.95, "-1": 3.04, "-2": 3.15, "-3": 3.28}, "formation_energy_with_fermi_level_in_mid_gap_eV": 0.38, "growth_for_these_energies": {"favours_the_defect": "most", "chemical_potentials_from_elements_at_0_K_eV": {"Sc": -5.46}, "in_equilibrium_with": ["solid AgS₂ (structure by analogy)"]}, "opposite_growth": {"chemical_potentials_from_elements_at_0_K_eV": {"Sc": -4.88}, "in_equilibrium_with": ["elemental Ag", "solid Sc₂S₃ from the Materials Project"], "adds_to_formation_energy_eV": 0.57}, "capture_of_a_carrier": {"charge_before": 1, "captures": "electron", "zero_phonon_line_eV": 1.18, "relaxation_energy_eV": 1.51, "mean_phonon_energy_meV": null, "huang_rhys_factor": null, "classical_barrier_to_nonradiative_capture_eV": null, "emission_peak_if_radiative_eV": null, "emission_width_at_300_K_eV": null}}, "ground_state": {"method": "r²SCAN", "program": "our DFT code", "energy_above_hull_meV_per_atom": 0, "magnetic_order": "none"}, "notes_on_the_results": {"notes": ["Aligned by the mean electrostatic potential, HSE06's valence-band top lies 0.39 eV below r²SCAN's, and its conduction-band bottom 0.26 eV above r²SCAN's, whose gap is 1.29 eV with the supercell's settings. Unless it is said below, a deep level stays put while those edges move, so its depth changes by that edge's shift.", "The level (+1/−3) takes more than one electron at once (negative U), and there the charge 0 lies 0.48 eV higher, −1 lies 0.31 eV higher and −2 lies 0.14 eV higher.", "At a charge of −3, one Ag atom nearby moves 1.7 Å towards the site, and then has 3 S at 2.42 Å, while one other Ag atom moves 1.7 Å towards the site. At a charge of +1, one S atom nearby moves 1.9 Å towards the site, and then has 2 S at 2.11 Å.", "At a charge of +3 it or the atoms near it can rearrange, but the best such structure that was found misses being stable by 0.13 eV where it comes nearest: one S atom nearby moves 2.7 Å, into the empty site, and then has 3 S at 2.10 to 2.13 Å.", "At a charge of +1 the defect can capture an electron from the conduction-band bottom, which frees 1.18 eV. The atoms then rearrange, by 18.2 amu^½ Å in mass-weighted distance, and give 1.51 eV to phonons, which is more than that, so it gives off no light. Of that relaxation, 0.11 eV is the correction for the cell's size, mostly for the ions' polarisation beyond it. The motion and its forces are only those within the cell. An atom moves by 1.5 Å or more, so that distance is too long if a like site lies nearer. By the forces that set off that motion, the phonons' mean energy is 14 meV, and so the Huang–Rhys factor is 111. The two states' parabolas cross 0.02 eV up, which is the classical barrier to capture without light. Any error in HSE06's gap passes into these energies. This capture is at the level (+1/0), 0.75 eV above the valence-band top and 1.18 eV below the conduction-band bottom. That isn't among the levels above, since the state at a charge of 0 misses being stable by 0.48 eV where it comes nearest. In that state, with one unpaired electron and 46% of the atoms' spin on four S and two Ag, its 6 nearest S (at first 2.59 Å away) move by up to 0.3 Å outwards and 0.7 Å inwards, and two S have formed a bond of 2.11 Å. One pair of parabolas doesn't describe so long a move, so the phonons' energy, the Huang–Rhys factor and the barrier can't be trusted. In our tests in GaN, this method's emission peaks were 0.15 to 0.9 eV too low.", "With the Fermi level less than 0.84 eV below the conduction-band bottom its energy is below zero, so it would form until it had pushed the Fermi level back.", "Another form of this crystal is 4 meV per atom lower, so this one may be unstable to a distortion that this supercell can't hold."], "on_the_method": {"known_error": "This sort of defect wasn't checked systematically, but donors' levels deeper than 0.1 eV were 0.4 eV from measured ones on average, and anion vacancies' 0.6 eV; formation energies were 0.5 eV off for Schottky and Frenkel pairs, nearly all in halides, and a like calculation of neutral oxygen vacancies was 0.8 eV off."}}, "run_times": {"this_property": ["Our DFT code, r²SCAN single point (4 atoms, 144 k-points): 7 s on 4 vCPUs (Intel Xeon).", "Our DFT code, HSE06 single point with band energies (4 atoms, 243 k-points, bands at 3 k-points): 30 s on 16 vCPUs (Intel Xeon).", "Our DFT code, r²SCAN single point with band energies (4 atoms, 288 k-points, bands at 4 k-points): 8 s on 4 vCPUs (Intel Xeon).", "Our DFT code, r²SCAN DFPT Γ-point phonons, permittivity and Born charges with their ground state (4 atoms, 243 k-points, further k-points of its own for the field's response): 41 s on 4 vCPUs (AMD EPYC).", "Our DFT code, r²SCAN DFPT Γ-point phonons with their ground state (4 atoms, 972 k-points): 13 s on 16 vCPUs (AMD EPYC).", "pydefect, finite-size charge corrections, 47 runs: 1 to 4 s each on 4 vCPUs, summing to 1.7 min.", "Its runs, timed or not, include those on the perfect crystal, and any on an element, but not those behind its hull of competing phases."]}}